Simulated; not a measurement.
{"formula": "SrAgSb", "space_group": "P6_3/mmc", "property": "band gap", "method": {"name": "HSE06, without phonons or spin–orbit coupling, but for the values that name the coupling", "program": "dft", "known_error": "In our tests on 80 compounds of Cu or Ag, HSE06 missed the measured gap by 0.35 eV on average, and was usually too narrow."}, "notes": ["The change that spin–orbit coupling makes to the gap is from HSE06 made self-consistent with it."], "caution": "The crystal's structure or ground state is in some doubt; see the notes after the results.", "structure": {"cell": {"a": 4.762, "c": 8.562}, "sites": [["Sr", "2a", 0, 0, 0], ["Ag", "2c", "1/3", "2/3", 0.25], ["Sb", "2d", "1/3", "2/3", 0.75]], "relaxed_in": "r²SCAN+rVV10", "starting_structure": "a calculated one from the Open Quantum Materials Database"}, "values": {"band_gap_eV": 0.44, "gap_type": "indirect", "valence_top_at": "Γ", "conduction_bottom_at": "M", "least_direct_gap_eV": 0.96, "least_direct_gap_at": "Γ", "band_gap_with_spin_orbit_eV": 0.25, "least_direct_gap_with_spin_orbit_eV": 0.78}, "ground_state": {"method": "r²SCAN+rVV10", "program": "dft", "energy_above_hull_meV_per_atom": 0, "band_gap_eV": 0.2, "band_gap_with_spin_orbit_eV": 0.0, "magnetic_order": "none"}, "notes_on_the_results": {"notes": ["The remaining notes are on the crystal's structure and ground state.", "The crystal's relaxation began in space group P6_3mc with 6 atoms in the primitive cell, and ended within 0.03 Å of the higher symmetry of space group P6_3/mmc.", "Learned potentials relaxed some other structures of this formula and put them higher, and DFT didn't calculate them, so one may still be lower."]}, "run_times": {"this_property": ["HSE06 single point, 2 runs (6 atoms): 8 s (32 k-points) and 17 s (144 k-points) on 16 vCPUs (AMD EPYC).", "HSE06 single point with band energies (6 atoms, 144 k-points, bands at 3 k-points): 34 s on 16 vCPUs (AMD EPYC).", "HSE06+SOC single point (6 atoms, 32 k-points): 44 s on 16 vCPUs (AMD EPYC).", "Together these used 27 vCPU-minutes."]}}